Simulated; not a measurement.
{"formula": "CaAl2TiO6", "space_group": "C2/c", "property": "spin–orbit splittings at the band edges", "method": {"name": "r²SCAN with spin–orbit coupling", "program": "dft", "known_error": "In our tests on 11 semiconductors with no atom heavier than tellurium, r²SCAN's split-off energies were typically 5% under the measured ones (in Carrier and Wei, arXiv:cond-mat/0403409), while its gaps are usually too narrow, and its spin splittings have had only one test against measurement (Sakano et al., arXiv:1205.3005)."}, "notes": ["The bands, and so the gap, were made self-consistent with spin–orbit coupling, with no atom moved.", "The crystal has an inversion, which with time reversal keeps every level twofold, so no band's spins are split.", "Coordinates of k are in the reciprocal axes of the conventional cell.", "The remaining notes are on the crystal's structure and ground state.", "In a wide-gap oxide of Ti, V, Nb, Ta, Mo or W, the gap in r²SCAN is typically 0 to 15% below the measured edge of absorption, by our tests."], "values": {"r²SCAN_gap_without_the_coupling_eV": 4.29, "r²SCAN_gap_with_the_coupling_eV": 4.29, "valence_top_at": "near k = (0.58, 0, −0.33)", "conduction_bottom_at": "zone-boundary point k = (0, 1, 0)", "valence_spin_splitting_meV": 0, "valence_spin_splitting_coefficient_α_eV_Å": 0, "conduction_spin_splitting_meV": 0, "conduction_spin_splitting_coefficient_α_eV_Å": 0}, "structure": {"cell": {"a": 8.692, "b": 10.685, "c": 5.974, "beta": 115.89}, "sites": [["Ca", "4e", 0, 0.1068, 0.25], ["Al", "8f", 0.1294, 0.4266, 0.1718], ["Ti", "4e", 0, 0.8047, 0.25], ["O", "8f", 0.099, 0.267, 0.0576], ["O", "8f", 0.1193, 0.45, 0.4632], ["O", "8f", 0.1326, 0.0817, 0.6887]], "relaxed_in": "r²SCAN", "starting_structure": "a calculated one from the Alexandria database"}, "ground_state": {"method": "r²SCAN", "program": "dft", "energy_above_hull_meV_per_atom": 93, "magnetic_order": "none"}, "notes_on_the_results": {"notes": ["Without the coupling, neither edge is a threefold level that lies clear of the other bands, so no split-off energy is given."]}, "run_times": {"this_property": ["r²SCAN+SOC single point with band energies (20 atoms, 36 k-points, with a search for the band edges over many further k-points): 21 s on 16 vCPUs (AMD EPYC)."]}}